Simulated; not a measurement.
{"formula": "Gd2Fe3Si5", "space_group": "P4/mnc", "property": "magnetic ground state among collinear orders", "method": {"name": "r²SCAN", "program": "dft", "known_error": "On metals of V to Ni other than oxides and halides in our tests, it told rightly whether a magnet has a net moment or is an antiferromagnet in 82 of 96, made strong magnets' net moments 14% too large on average, and gave moments to 13 of 22 that have no magnetic order. Its competing phases and elements may have used any of our builds. Put on one zero, their energies agreed within 0.13 meV per atom in nine of ten, but about one magnetic run in fifty ended in another state."}, "notes": ["The moments are spins alone, and a site's is that within a sphere whose radius is about 0.4 of its atom's shortest bond.", "A label such as Fe1 counts that element's sites, in the structure's order.", "r²SCAN puts the magnetic metals Cr, Fe and Co too low in energy beside many of their compounds, so one that has been made can seem unstable, most of all where that element is among its competing phases.", "Plain r²SCAN's moments in the antiferromagnetic metals that we tested were about right where the measured ones are large, but 1 to 2 μB too high where those are about 2 μB or less. Plain r²SCAN also gives moments, small or large, to many metals that have no magnetic order."], "caution": "Some of these results are doubtful; see the notes after them.", "values": {"magnetic_order": "antiferromagnetic", "kind_of_order_is_decided_in_this_method": false, "net_moment_μB_per_formula_unit": 0.0, "site_moments_μB": {"Gd": [7.04, -7.04], "Fe1": [0.85, -0.85], "Fe2": [0.95, -0.95, 0.79, -0.79], "Si2": [0.04, -0.04, 0.0]}, "list_of_orders": [{"order": "the ground state's order (spins opposed in all of the Fe1–Fe1 pairs at 2.77 Å, half of the Fe2–Fe2 pairs at 2.81 Å, half of the Fe1–Fe2 pairs at 4.11 Å and none of the Fe1–Fe1 pairs at 7.30 Å)", "energy_meV_per_magnetic_atom": -19.2}, {"order": "spins opposed in all of the Fe1–Fe1 pairs at 2.77 Å, half of the Fe2–Fe2 pairs at 2.81 Å, half of the Fe1–Fe2 pairs at 4.11 Å and all of the Fe1–Fe1 pairs at 7.30 Å", "energy_meV_per_magnetic_atom": -18.6}, {"order": "spins opposed in half of the Fe2–Fe2 pairs at 2.81 Å (0.8 μB on only 2/3 of the Fe)", "energy_meV_per_magnetic_atom": -18.2}, {"order": "parallel spins on Gd and Fe2 with Fe1 opposed (0.3 to 0.6 μB on Fe)", "energy_meV_per_magnetic_atom": 0}]}, "structure": {"cell": {"a": 10.352, "c": 5.547}, "sites": [["Gd", "8h", 0.068, 0.2366, 0], ["Fe", "4d", 0, 0.5, 0.25], ["Fe", "8h", 0.3534, 0.6241, 0], ["Si", "4e", 0, 0, 0.2794], ["Si", "8g", 0.1777, 0.6777, 0.25], ["Si", "8h", 0.1785, 0.4809, 0]], "relaxed_in": "r²SCAN", "starting_structure": "a calculated one from the Open Quantum Materials Database"}, "ground_state": {"method": "r²SCAN", "program": "dft", "energy_above_hull_meV_per_atom": 9}, "notes_on_the_results": {"notes": ["By their coarse meshes of k-points, the list's energies can be several meV off.", "The magnetic order is undecided, since the lowest states are too close to rank with confidence. One of them has a net moment of 0.5 μB per formula unit, and the values are for another. Fe spins are opposed in all of the Fe1–Fe1 pairs at 2.77 Å and in half of the Fe2–Fe2 pairs at 2.81 Å. Gd spins are opposed in half of the Gd–Gd pairs at 3.60 Å and in none at 3.98 Å.", "This is the lowest state found from 88 collinear starts. The list's distances and energies, per Gd or Fe atom, are from rougher runs with fewer k-points, on the structure relaxed from parallel spins. With the two compared states relaxed and with the full k-points, this state lies 19.9 meV per Gd or Fe atom below the state whose large Gd and Fe spins are parallel. The list leaves out further states, from −17.8 up."]}}